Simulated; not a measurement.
{"formula": "La3Co2In4", "space_group": "P-6", "property": "orbital make-up of the electronic states", "method": {"name": "r²SCAN, with Löwdin's projections of the states", "program": "our DFT code", "known_error": "In our tests on 61 crystals, our DFT code and VASP agreed within 0.05 eV on a centre and 1 point on a share nine times in ten, but another choice of orbitals often changes a share by 10 to 60% of itself, and typically moves a centre by 0.1 eV, or by 0.3 for an early metal's d and 0.7 for a metal's p."}, "notes": ["Our DFT code projects the states on free atoms' orbitals, made orthogonal by Löwdin's method, and our own script averages over energy, so counts and shares are approximate.", "A shell's centre is the mean energy of the middle 80% of its filled states, over all its element's atoms, and its marks are the means around their 10% and 90% points. Its count includes its share of the bonds, so a formally empty shell has one too.", "Energies are from the Fermi level, and states are counted down to −12 eV, or −17 for La 5d, In 5s and In 5p. A shell may have gaps between its marks, so its centre is a mean and needn't be a level. Weight in a distant band can pull a mark far out, and the centre too.", "Densities of states are of both spins, and are converged to about 5%, except beside narrow peaks and in dips. Those at the Fermi level are averaged over about 0.1 eV, so beside a steep edge they take in its tail.", "The rest of the states lies in shells that aren't named, such as most elements' outer s, or in no orbital, as between the atoms. Most metals' empty p shells aren't projected on, so their neighbours' counts and shares take in part of that weight.", "The d shell of La is wide enough to take in part of the neighbours' states, so its weight in the filled states and at the Fermi level can be too high.", "The f shell of La is empty in the free atom, so its count is mixed in from other states, and its weight in the filled states and at the Fermi level depends much on the projection.", "These states are calculated without spin–orbit coupling, which would split In 5p.", "The remaining notes are on the crystal's structure and ground state.", "r²SCAN puts the magnetic metals Cr, Fe and Co too low in energy beside many of their compounds, so one that has been made can seem unstable, most of all where that element is among its competing phases.", "r²SCAN can give a metal moments that are too large, or that the real one lacks, and can choose the wrong order."], "caution": "The crystal's structure or ground state is in some doubt; see the notes after the results.", "structure": {"cell": {"a": 8.066, "c": 3.951}, "sites": [["La", "3j", 0.0315, 0.427, 0], ["Co", "1a", 0, 0, 0], ["Co", "1d", "1/3", "2/3", 0.5], ["In", "1f", "2/3", "1/3", 0.5], ["In", "3k", 0.2428, 0.2444, 0.5]], "relaxed_in": "r²SCAN", "starting_structure": "a guess, made by putting other elements into another crystal's structure, and relaxing or resizing it with learned potentials"}, "values": {"filled_shells": {"La 5d": {"electrons_per_atom": 2.3, "centre_eV": -1.97, "lower_mark_eV": -5.4, "upper_mark_eV": -0.4}, "La 4f": {"electrons_per_atom": 0.2, "centre_eV": -1.24, "lower_mark_eV": -3.2, "upper_mark_eV": -0.2}, "Co 3d": {"electrons_per_atom": 7.8, "centre_eV": -1.99, "lower_mark_eV": -3.4, "upper_mark_eV": -0.7}, "In 5s": {"electrons_per_atom": 1.1, "centre_eV": -5.6, "lower_mark_eV": -7.4, "upper_mark_eV": -2.8}, "In 5p": {"electrons_per_atom": 2.1, "centre_eV": -2.17, "lower_mark_eV": -5.7, "upper_mark_eV": -0.5}}, "states_at_the_fermi_level_per_eV_per_atom": 0.3, "mean_states_per_eV_per_atom_in_ranges_from_the_fermi_level": {"−1.5 to 0 eV": 0.92, "−0.3 to 0 eV": 0.72, "0 to 0.3 eV": 0.36, "0 to 1.5 eV": 0.72}, "shares_at_the_fermi_level_percent": {"La 5d": 34, "In 5p": 28, "Co 3d": 26, "La 4f": 4, "In 5s": 2, "the rest": 6}, "states_at_the_fermi_level_per_eV_per_atom_of_its_element": {"La 5d": 0.31, "La 4f": 0.04, "Co 3d": 0.35, "In 5s": 0.013, "In 5p": 0.19}}, "ground_state": {"method": "r²SCAN", "program": "our DFT code", "energy_above_hull_meV_per_atom": 144, "magnetic_order": "antiferromagnetic"}, "notes_on_the_results": {"notes": ["Within 1.5 eV of the Fermi level the density of states, per eV and atom and averaged over about 0.1 eV, is highest (1.45) at −1.30 eV. Within 1.5 eV of the Fermi level it is lowest (0.27) at +0.05 eV.", "The remaining notes are on the crystal's structure and ground state.", "In its magnetic order, a distortion shifts atoms by up to 0.02 Å, which is averaged out in the structure that is given."]}, "run_times": {"this_property": ["Our DFT code, r²SCAN single point with density of states (18 atoms, 135 k-points, 680-point k-mesh for the density of states, spin-polarised): 10 min on 16 vCPUs (Intel Xeon)."]}}